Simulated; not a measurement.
{"molecule": "Co(SiH3)(CO)3", "what": "The cross section and rate for the ionisation of tricarbonyl(silyl)cobalt by electrons, with its polarisability, in the gas", "formula": "C3H3CoO3Si", "ligands": {"SiH3": "silyl", "CO": "carbonyl"}, "about": "Each species is calculated as one molecule in vacuum, in its lowest form found. Molecules are chosen to fill series, and some have never been made.", "note": "Co(SiH3)(CO)3 has 1 further Co–H contact at a bonding distance (1.79 Å).", "series": ["The ions of M(SiH3)(CO)3, in the gas", "The ions of Co(CO)3X, in the gas", "The ions of Co(SiH3)(CO)ₙ, in the gas"], "method": {"structure": "The lowest form found of the neutral, a singlet, from starts that the learned potential OrbMol-v2 proposed. It was relaxed in ωB97X-D3(BJ), in PySCF.", "cross_section": "The binary-encounter-Bethe (BEB) model of Kim and Rudd (Phys. Rev. A 50, 3954), a formula with no fitted constant, on the binding and kinetic energies of Hartree–Fock orbitals from PySCF 2.15.1. Those are in def2-TZVP. The level with the largest share (83%) of the orbital that ωB97X-D3(BJ)'s ion lacks is moved to ωB97M-V's vertical ionisation energy, as is any that lies above that, and the others keep Hartree–Fock's energies, which are often too deep. The rates depend strongly on those levels, so they're rougher than the peak. It's the total over all the ions that a collision gives, but leaves out excitation followed by autoionisation. Orbitals of like energies are listed together. Atoms beyond Ne have that basis uncontracted, and SBKJC core potentials, after Huo and Kim (Chem. Phys. Lett. 319, 576). Ionisation from those cores is left out.", "on_G₀W₀'s_levels": "The same sum, on ωB97X-D3(BJ)'s orbitals in that basis, with their binding energies from PySCF's G₀W₀ (density-fitted, by analytic continuation), and with no level moved. Each estimates a band of the photoelectron spectrum, without spin–orbit coupling, though beyond about 20 eV a real band often breaks up into satellites. Levels that DFT puts deeper than 40 eV only keep DFT's energies, and are marked so. A level's make-up is Löwdin's, in the free atoms' orbitals.", "dipole_and_polarisability": "ωB97M-V without its VV10 term, in PySCF, with all electrons in x2c-TZVPPall and diffuse functions. The polarisability is the electronic part alone, from the dipole in small static fields."}, "checks_against_measurements": ["On 1 measured peak cross section of a transition metal's compound, BEB on Hartree–Fock's levels is off by 0.30 Å² (2.0%), but that is too few to judge. BEB on G₀W₀'s levels is off by 9.7%.", "The rates, and the cross sections away from the peak, aren't checked.", "On 23 measured first photoelectron bands of transition metals' compounds (mostly closed shells), G₀W₀ is off by a mean of 0.25 eV (2.6%) and at most 0.7 eV, which passes the limit of 5% that was set beforehand. Their deeper levels aren't checked.", "On 16 measured polarisabilities (of hydrides, halides, three metallocenes and OsO4), ωB97M-V is off by a mean of 0.31 Å³ (3.6%), which passes the limit of 6% that was set beforehand, as do its trends. It had no case like this one, so this counts as unchecked."], "doubts": ["Some of these results are doubtful; see the notes after them."], "vertical_ionisation_energy_eV": {"ωB97M-V": 7.92, "PBE0-D3(BJ)": 8.06, "r²SCAN-D4": 8.43, "B2GP-PLYP-D3(BJ)": 9.61, "CCSD(T)": 8.41}, "Hartree–Fock_orbitals_[binding_eV,kinetic_eV,electrons]": [[8.9, 41.1, 2], [10.7, 133.5, 2, "moved to the ionisation energy"], [11.1, 145.2, 2], [13.1, 44.7, 2], [13.2, 160.2, 2], [14.1, 154.4, 2], [14.8, 69.6, 2], [17.4, 55.8, 6], [17.6, 58.0, 4], [17.9, 72.9, 2], [18.4, 56.3, 4], [18.9, 37.8, 2], [20.1, 36.6, 2], [22.1, 68.8, 4], [23.0, 62.1, 2], [41.1, 77.6, 4], [42.0, 78.1, 2], [80.5, 114.6, 6], [123.6, 60.5, 2], [310.0, 436.2, 6], [562.4, 794.4, 6]], "BEB_cross_section_Å²": {"8 eV": 0.00577, "10 eV": 0.327, "12 eV": 0.815, "15 eV": 1.68, "20 eV": 3.65, "30 eV": 7.96, "50 eV": 12.2, "70 eV": 13.7, "100 eV": 14.2, "200 eV": 12.4, "500 eV": 7.98, "1000 eV": 5.03}, "its_peak": {"eV": 96, "Å²": 14.2}, "BEB_rate_coefficient_for_Maxwellian_electrons_m³_per_s": {"kT = 2 eV": {"value": 4.2e-16, "with_the_methods'_highest_and_lowest_ionisation_energies": [2.3e-16, 4.2e-16]}, "kT = 3 eV": {"value": 2.7e-15, "with_the_methods'_highest_and_lowest_ionisation_energies": [1.8e-15, 2.7e-15]}, "kT = 5 eV": {"value": 1.5e-14, "with_the_methods'_highest_and_lowest_ionisation_energies": [1.3e-14, 1.5e-14]}, "kT = 10 eV": {"value": 8.2e-14, "with_the_methods'_highest_and_lowest_ionisation_energies": [7.4e-14, 8.2e-14]}}, "on_G₀W₀'s_levels": {"G₀W₀_levels_[binding_eV,kinetic_eV,electrons,make-up]": [[8.2, 141.1, 4, "60% Co 3d"], [9.2, 162.2, 2, "78% Co 3d"], [9.4, 95.8, 2, "41% Co 3d, 24% Si 3p"], [9.7, 161.2, 2, "76% Co 3d"], [12.9, 27.4, 2, "51% H 1s, 33% Si 3p"], [13.6, 36.5, 2, "49% H 1s, 30% Si 3p"], [14.9, 65.6, 2, "34% O 2p, 24% C 2p"], [15.0, 74.7, 2, "30% O 2p, 23% C 2s"], [15.7, 57.3, 6, "58% O 2p, 29% C 2p"], [15.8, 53.3, 2, "63% O 2p, 31% C 2p"], [16.3, 54.4, 6, "53% O 2p, 29% C 2p"], [18.3, 41.1, 2, "27% Si 3s, 27% O 2p"], [18.9, 68.0, 4, "50% O 2p"], [19.5, 42.4, 2, "23% C 2s"], [34.8, 78.9, 6, "57% O 2s"], [68.9, 114.3, 6, "99% Co 3p", "DFT's"], [107.0, 60.2, 2, "95% Co 3s", "DFT's"], [283.1, 435.4, 6, "99% C 1s", "DFT's"], [525.3, 793.7, 6, "100% O 1s", "DFT's"]], "BEB_cross_section_Å²": {"10 eV": 0.342, "12 eV": 0.947, "15 eV": 2.01, "20 eV": 5.01, "30 eV": 10.2, "50 eV": 15.0, "70 eV": 16.6, "100 eV": 16.9, "200 eV": 14.7, "500 eV": 9.39, "1000 eV": 5.9}, "its_peak": {"eV": 92, "Å²": 17.0}, "BEB_rate_coefficient_for_Maxwellian_electrons_m³_per_s": {"kT = 2 eV": 4.9e-16, "kT = 3 eV": 3.3e-15, "kT = 5 eV": 2e-14, "kT = 10 eV": 1e-13}, "agreement": "Its first level, at 8.12 eV, is 2% above ωB97M-V's vertical ionisation energy. Its peak is 20% above that on Hartree–Fock's levels, and its rate at kT = 3 eV is 24% above theirs."}, "in_ωB97M-V": {"dipole_moment_D": 1.41, "mean_polarisability_Å³": 15.7}, "atoms_in_ωB97X-D3(BJ)_Å": "Co 0.000 0.000 0.000; Si 1.118 -1.659 -0.686; H 1.618 -2.777 0.150; H -0.467 -1.583 -0.697; H 1.680 -1.831 -2.047; C 0.582 -0.240 1.651; O 0.996 -0.345 2.708; C 0.654 1.030 -1.279; O 1.111 1.725 -2.057; C -1.529 0.882 0.344; O -2.501 1.428 0.557", "notes_on_the_results": {"doubts": ["ωB97M-V is 0.49 eV from CCSD(T) for the vertical ionisation energy, so the main value is unsure.", "CCSD(T) is unsure, since its triples move it by 0.67 eV for the vertical ionisation energy.", "The double hybrid lies 1.18 eV outside the other functionals' range for the vertical ionisation energy. Either side may be wrong, as where one determinant describes a species badly.", "In the reference determinant of B2GP-PLYP-D3(BJ), Co(SiH3)(CO)3⁺ at the neutral's structure is a mixture of spins (⟨S²⟩ is 1.04, against 0.75 for a pure doublet), which makes B2GP-PLYP-D3(BJ) less sure."]}, "run_times": ["ωB97X-D3(BJ) relaxations of a neutral species, with its vibrations, and its single points in four functionals and with spin–orbit coupling, and its ions at that structure, its Hartree–Fock orbitals and its dipole in small fields, in PySCF (11 atoms): 1,378 s on 8 vCPUs (AMD EPYC).", "ωB97X-D3(BJ) single points of a neutral and its cation, with the neutral's Hartree–Fock orbitals and G0W0 levels, in PySCF (11 atoms): 190 s on 8 vCPUs (AMD EPYC)."]}